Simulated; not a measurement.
{"formula": "Y2AgGe", "space_group": "Amm2", "property": "Bader charges", "method": {"name": "r²SCAN, with Bader's analysis of the density", "program": "our DFT code", "known_error": "In our tests on over 100 crystals, our DFT code's and VASP's mean charges of an element differed by 0.01 e in the median, and by about 0.3 e at most, in perchlorates, where our DFT code's match a calculation with all the electrons."}, "notes": ["A Bader charge is not an oxidation state: in a salt it's usually smaller, and in an alloy it also counts how the atoms share the space.", "Our own script averages the atoms' charges, and gives any maximum of the density on a bond between two like atoms of a non-metal or metalloid to those atoms.", "Electrons between the atoms, as in an electride, count as an atom's unless the density has a maximum there."], "structure": {"cell": {"a": 4.287, "b": 4.11, "c": 10.97}, "sites": [["Y", "2a", 0, 0, 0], ["Y", "2b", 0.5, 0, 0.2763], ["Ag", "2a", 0, 0, 0.7164], ["Ge", "2b", 0.5, 0, 0.553]], "relaxed_in": "r²SCAN", "starting_structure": "a calculated one from the Open Quantum Materials Database"}, "values": {"mean_charges_e": {"Y": 1.67, "Ag": -1.55, "Ge": -1.78}, "mean_basin_volumes_Å3": {"Y": 17.2, "Ag": 30.7, "Ge": 31.5}}, "ground_state": {"method": "r²SCAN", "program": "our DFT code", "energy_above_hull_meV_per_atom": 59, "magnetic_order": "none"}, "run_times": {"this_property": ["Our DFT code, r²SCAN single point with Bader charges (4 atoms, 2,160 k-points): 33 s on 4 vCPUs (AMD EPYC)."]}}